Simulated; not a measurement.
{"formula": "CuCdGaS3", "space_group": "Cm", "property": "point defect", "of": {"defect": "S vacancy", "site": ["S", "2a", 0.5075, 0, 0.2279]}, "method": {"name": "HSE06 supercell at one k-point, with the atoms held where r²SCAN left them after a search in PBEsol, and corrected for its size", "program": "VASP 6.6.1, with our DFT code for the band gap and the permittivities, and pydefect 0.10.1 for the correction", "known_error": "Seven anion vacancies' levels were 0.5 eV from measured ones on average."}, "notes": ["The remaining notes are on the crystal's structure and ground state.", "r²SCAN puts Cu's and Ag's filled d levels too high, so such a compound's gap is typically 0.6 to 1.1 eV too narrow, and can close."], "caution": "Some of these results are doubtful; see the notes after them.", "values": {"host_band_gap_eV": 1.42}, "structure": {"cell": {"a": 12.859, "b": 3.847, "c": 5.548, "beta": 115.39}, "sites": [["Cu", "2a", 0, 0, 0], ["Cd", "2a", 0.3315, 0, 0.3166], ["Ga", "2a", 0.6579, 0, 0.6318], ["S", "2a", 0.1497, 0, 0.87], ["S", "2a", 0.5075, 0, 0.2279], ["S", "2a", 0.8307, 0, 0.6121]], "relaxed_in": "r²SCAN", "starting_structure": "a calculated one, made by putting other elements into a structure from the Materials Project or the Crystallography Open Database and relaxing it with the learned potential PET-OMat"}, "ground_state": {"method": "r²SCAN", "program": "our DFT code", "energy_above_hull_meV_per_atom": 28, "magnetic_order": "none"}, "notes_on_the_results": {"notes": ["Charges from +2 to −2 were calculated, in a supercell of 48 atoms whose images lie 9.5 Å apart. There, at one mean-value k-point, away from Γ, VASP relaxed 16 defect structures with PBEsol, and then, with r²SCAN, the best at each charge that the defect held. A relaxation stops, often at its first step in the second functional, once it is predicted to gain under 4 meV more in the first or 8 meV in the second, and that gain is counted. One that runs out of steps may have up to 50 meV left. The size correction (after Kumagai and Oba) uses a static permittivity of 9.8 to 11.1 by axis. Of three sites it is on the one that is lowest at a charge of +2, by 0.12 and 0.23 eV in PBEsol. Its other charges were started only there, and on another site its levels may differ.", "VASP then ran HSE06 on four of the defect's structures and on the perfect cell, with the atoms held. Those are the states that were stable in r²SCAN or might become so, and the hybrid hasn't tested any other charge. The valence-band top is the perfect cell's highest level, moved by r²SCAN's step from its k-point to the true top, and the gap of 1.4 eV is HSE06's by our DFT code.", "As the Fermi level rises through the gap, the defect's charge goes from +2 to 0. (+2/0) lies 0.20 eV above the valence-band top and 1.22 eV below the conduction-band bottom. It takes more than one electron at once (negative U), and there the charge +1 lies 0.85 eV higher. No negative state was found to be stable in the gap (though the crossing (0/−1) lies only 0.40 eV inside the conduction band).", "Counting from the valence-band top, the study from r²SCAN's energies, in the same gap, has (+2/0) at 0.15 eV.", "At a charge of +2, its nearest Ga (at first 2.25 Å away) moves about 0.6 Å outwards, its 2 nearest Cu (at first 2.28 Å away) move about 0.6 Å outwards, and its nearest Cd (at first 2.51 Å away) moves about 0.65 Å outwards. At a charge of 0, its nearest Ga (at first 2.25 Å away) moves about 0.4 Å inwards, its 2 nearest Cu (at first 2.28 Å away) move about 0.55 Å outwards, and its nearest Cd (at first 2.51 Å away) moves about 0.6 Å inwards.", "That near the valence-band top, and at so high a charge, (+2/0) may not lie in the gap at all, given the error of the correction for the cell's size. Not every starting structure settled in the search for a distortion that traps an electron at a charge of +2, so a lower state at a charge of +1 may have been missed."]}, "run_times": {"this_property": ["Our DFT code, r²SCAN single point (6 atoms, 64 k-points): 9 s on 4 vCPUs (AMD EPYC).", "Our DFT code, HSE06 single point with band energies (6 atoms, 135 k-points, bands at 1 k-point): 70 s on 16 vCPUs (AMD EPYC).", "Our DFT code, r²SCAN single point with band energies (6 atoms, 144 k-points, bands at 4 k-points): 10 s on 4 vCPUs (AMD EPYC).", "Our DFT code, r²SCAN DFPT Γ-point phonons, permittivity and Born charges with their ground state (6 atoms, 320 k-points, further k-points of its own for the field's response): 63 s on 16 vCPUs (AMD EPYC).", "pydefect, finite-size charge corrections, 22 runs: 2 to 4 s each on 4 vCPUs, summing to 57 s.", "Its runs, timed or not, include those on the perfect crystal, and the semilocal search for the defect's structures."]}}